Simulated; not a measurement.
{"formula": "Fr2KCu2Cl6", "space_group": "C2/m", "property": "relaxed structure and formation energy", "method": {"name": "r²SCAN+rVV10", "program": "dft", "known_error": "On compounds with a large volume per atom in our tests, it missed measured formation enthalpies by 0.06 eV per atom and volumes by 1.7% on average."}, "notes": ["The values with spin–orbit coupling rest on a further run, with no atom moved and the spins started along c. All the others leave it out.", "The hull is built from a list of measured and predicted phases of these elements, in the same method. Most of those were relaxed by a learned potential and then loosely by DFT, which in a few left the potential's cell as it was.", "The states at the Fermi level are averaged over about 0.1 eV.", "A label such as Cl1 counts that element's sites, in the structure's order.", "The formation energy is relative to bcc Fr (a calculated form, as the solid has never been made), bcc K, fcc Cu and Cl₂ molecules.", "Our list of phases has no other structure of this formula, so none was compared.", "Nearly all the compounds of Fr from which the hull is built are copies of like elements' compounds, so a missing competing phase is likelier than usual.", "r²SCAN binds monovalent Cu in halides too weakly against divalent Cu and the metal, by 0.3 to 0.5 eV for each Cu atom in our tests against measurement. So it makes the real CuCl, CuBr and CuI unstable, and halides with less Cu too stable.", "Francium has no stable isotope, so this crystal is radioactive.", "Without a U, r²SCAN+rVV10 can turn an insulating oxide or halide with moments into a metal.", "r²SCAN+rVV10 can give a metal moments that are too large, or that the real one lacks, and can choose the wrong order."], "caution": "Some of these results are doubtful; see the notes after them.", "values": {"formation_energy_eV_per_atom": -1.574, "energy_above_hull_meV_per_atom": 40, "band_gap_eV": 0.0, "states_at_fermi_level_per_eV_per_atom": 0.67, "unenhanced_sommerfeld_coefficient_mJ_per_K2_per_mol_of_atoms": 1.58, "density_g_per_cm3": 3.94, "volume_Å3_per_atom": 31.64, "magnetic_order": "ferromagnetic", "kind_of_order_is_decided_in_this_method": false, "net_moment_μB_per_formula_unit": 1.0, "formation_energy_with_spin_orbit_eV_per_atom": -1.574, "band_gap_with_spin_orbit_eV": 0.0, "states_at_fermi_level_with_spin_orbit_per_eV_per_atom": 0.68, "dimensions_of_bonding": 3, "is_polar": false, "nearest_neighbours_Å": {"Cu–Cl": 2.18, "K–Cl": 3.0, "Fr–Cl": 3.54}, "neighbours": {"Fr": "10 Cl at 3.54 to 4.37 Å and 3 Cu (1 at 4.25 and 2 at 4.28 Å) [2 more Cl at 5.03 Å]", "K": "6 Cl (4 at 3.00 and 2 at 3.02 Å) [KCl₆ octahedron, angles 79 to 101°]", "Cu": "3 Cl (1 at 2.18 and 2 at 2.19 Å) and 1 Cu at 2.82 Å [CuCl₃ trigonal plane]", "Cl1": "1 Cu at 2.18 Å, 1 K at 3.02 Å and 4 Fr (1 at 3.72, 2 at 3.75 and 1 at 4.37 Å)", "Cl2": "1 Cu at 2.19 Å, 1 K at 3.00 Å and 3 Fr (1 at 3.54, 1 at 3.65 and 1 at 3.94 Å)"}, "lowest_mixture_of_other_formulas": [{"formula": "FrCuCl3", "space_group": "P6_122", "share_of_atoms": 0.455, "formation_energy_eV_per_atom": -1.452, "structure_is_by_analogy": true}, {"formula": "Fr2CuCl4", "space_group": "Cmce", "share_of_atoms": 0.318, "formation_energy_eV_per_atom": -1.689, "structure_is_by_analogy": true}, {"formula": "KCl", "space_group": "Fm-3m", "share_of_atoms": 0.182, "formation_energy_eV_per_atom": -2.288, "structure_is_from": "the Materials Project"}, {"formula": "Cu", "share_of_atoms": 0.045}], "energy_above_that_mixture_meV_per_atom": 40}, "structure": {"cell": {"a": 13.26, "b": 7.385, "c": 8.044, "beta": 117.91}, "sites": [["Fr", "4i", 0.2239, 0, 0.7121], ["K", "2a", 0, 0, 0], ["Cu", "4i", 0.4424, 0, 0.302], ["Cl", "4i", 0.2579, 0, 0.1975], ["Cl", "8j", 0.0428, 0.26, 0.3134]], "relaxed_in": "r²SCAN+rVV10", "before_relaxation": {"source": "a guess, made by putting other elements into another crystal's structure, with its cell estimated from like compounds, by learned potentials and a fit to DFT's volumes", "space_group": "C2/m", "cell": {"a": 13.003, "b": 7.289, "c": 8.76, "beta": 116.78}, "sites": [["Fr", "4i", 0.205, 0, 0.6975], ["K", "2a", 0, 0, 0], ["Cu", "4i", 0.4517, 0, 0.2606], ["Cl", "4i", 0.2638, 0, 0.1427], ["Cl", "8j", 0.0573, 0.2502, 0.3162]]}}, "notes_on_the_results": {"notes": ["DFT reaches this structure both by itself and after a learned potential has taken the relaxation's first steps. No distortion of lower symmetry was looked for, except any that an order of spins or orbitals brings, so the crystal may be unstable against one.", "The crystal's relaxation moved far from the starting structure.", "The magnetic order is undecided, since the lowest states are too close to rank with confidence.", "Its Fermi level lies about 0.2 eV above a gap of about 0.5 eV, with 1 electron between them for every 11 atoms, and about 0.2 eV below a gap of about 3.2 eV, with 1 hole between them for every 11 atoms."]}, "run_times": {"relaxation_and_ground_state": ["The learned potential PET-MAD, first guess at the structure, which DFT may not use (11 atoms): 18 s on 4 vCPUs (Intel Xeon).", "r²SCAN+rVV10 single point, 3 runs (11 atoms): from 23 s (96 k-points, light settings) to 1.8 min (30 k-points, spin-polarised) on 4 vCPUs, summing to 3.9 min.", "r²SCAN+rVV10 single point, 26 runs (spin-polarised): from 20 s (11 atoms, 72 k-points, light settings) to 7.3 min (22 atoms, 144 k-points) on 16 vCPUs, summing to 33 min.", "r²SCAN+rVV10 relaxation, 5 runs (spin-polarised): from 67 s (11 atoms, 48 k-points, 2 steps) to 6.1 min (22 atoms, 64 k-points, 10 steps) on 16 vCPUs, summing to 19 min.", "r²SCAN+rVV10 single point with band energies, 2 runs (11 atoms, 288 k-points, spin-polarised): 83 s (bands at 5 k-points) and 2.2 min (bands at 198 k-points) on 16 vCPUs (Intel Xeon).", "r²SCAN+rVV10 single point with density of states (11 atoms, 60 k-points, 480-point k-mesh for the density of states, spin-polarised): 91 s on 16 vCPUs (Intel Xeon).", "r²SCAN+rVV10+SOC single point with density of states (11 atoms, 60 k-points, 480-point k-mesh for the density of states): 6.2 min on 16 vCPUs (Intel Xeon).", "Together these used 17 vCPU-hours."]}}